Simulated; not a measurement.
{"material": "amorphous Ge₂₆As₁₉Sn₅Te₅₀", "nominal_atomic_percent": {"As": 19.0, "Ge": 26.0, "Sn": 5.0, "Te": 50.0}, "how_its_cells_were_made": "A learned potential (a NEP) cooled 6 melts of about 100 atoms (starting temperature 1200 K) at 0.7 K/ps, under 0.3 GPa, and another, PET-MAD, annealed them. VASP, in r²SCAN+rVV10 without spin, then relaxed each glass's atoms and volume at 0 K. The melts were cooled under a load, which was chosen to bring six trial glasses near their measured densities. So fast a quench leaves more disorder than a real glass has, and the composition may really crystallise or unmix.", "cell": "Number 1 of 6. One cell's values scatter about the glass's.", "atoms_in_the_cell": {"As": 18, "Ge": 25, "Sn": 5, "Te": 48}, "structure": {"method": "A learned potential's quench, last relaxed in r²SCAN+rVV10 by our DFT code.", "cubic_cell_side_angstrom": 14.391, "positions_angstrom": {"As": [[8.05, 12.63, 10.09], [10.7, 3.53, 10.42], [2.7, 4.13, 3.98], [7.96, 8.59, 9.07], [10.79, 14.23, 1.31], [0.89, 5.75, 9.45], [5.11, 4.42, 3.34], [7.99, 5.64, 5.1], [7.13, 7.86, 5.85], [10.13, 7.43, 14.26], [3.35, 4.81, 6.25], [11.87, 12.15, 3.84], [9.31, 8.4, 6.95], [12.4, 12.35, 1.44], [4.87, 6.56, 2.05], [13.55, 7.73, 12.32], [9.71, 13.29, 3.41], [6.11, 7.15, 8.06]], "Ge": [[1.86, 1.3, 7.57], [1.04, 4.94, 7.11], [2.97, 0.44, 13.82], [4.85, 6.01, 14.03], [6.41, 13.54, 0.91], [0.02, 2.12, 4.26], [6.36, 3.98, 11.09], [0.87, 8.99, 6.1], [6.19, 12.06, 11.59], [10.54, 1.6, 4.59], [4.26, 12.93, 8.21], [8.13, 14.37, 6.77], [7.68, 10.97, 8.27], [4.09, 9.37, 7.53], [14.11, 12.2, 8.2], [2.75, 9.22, 2.74], [5.05, 2.81, 1.46], [11.48, 6.4, 12.53], [0.23, 13.43, 1.49], [1.72, 6.43, 3.44], [1.36, 12.54, 3.58], [9.33, 10.8, 0.21], [8.94, 6.71, 3.08], [12.62, 9.21, 10.59], [12.12, 7.65, 1.23]], "Sn": [[4.27, 7.57, 10.63], [11.97, 12.28, 12.24], [8.02, 2.59, 3.79], [11.78, 3.17, 1.31], [1.17, 5.61, 12.85]], "Te": [[4.99, 11.05, 0.64], [0.22, 1.65, 1.36], [2.22, 0.2, 5.22], [11.92, 3.8, 4.22], [9.33, 13.4, 13.7], [9.68, 2.04, 7.06], [7.51, 2.18, 0.92], [6.93, 8.22, 2.22], [0.92, 2.25, 11.17], [11.14, 8.18, 3.57], [5.82, 11.4, 6.49], [2.22, 0.09, 9.86], [8.59, 2.46, 11.51], [6.86, 6.31, 12.39], [0.23, 10.12, 3.56], [6.62, 0.26, 4.66], [5.53, 14.34, 12.68], [12.36, 7.81, 8.42], [1.7, 8.18, 9.02], [4.13, 11.16, 10.3], [14.15, 6.34, 5.32], [3.7, 3.65, 13.75], [10.04, 6.11, 10.4], [3.52, 8.02, 5.08], [12.76, 10.18, 6.93], [2.15, 11.29, 7.05], [3.24, 4.8, 10.32], [14.39, 11.1, 10.65], [14.05, 2.69, 7.34], [6.63, 0.12, 8.98], [3.81, 11.66, 3.35], [8.15, 11.38, 2.6], [7.21, 4.74, 8.63], [13.76, 5.54, 1.22], [4.04, 0.47, 1.98], [12.73, 14.35, 5.13], [6.99, 10.12, 13.16], [13.23, 0.74, 12.16], [9.64, 12.19, 6.91], [10.28, 10.14, 11.17], [4.11, 2.59, 7.39], [9.33, 5.19, 0.95], [10.09, 5.9, 6.65], [1.62, 12.5, 13.9], [13.44, 9.49, 14.27], [3.01, 7.86, 13.42], [12.29, 3.95, 12.6], [11.7, 14.24, 10.01]]}}, "density": {"method": "The volume that VASP's r²SCAN+rVV10 gave after the learned potential's quench.", "known_error": "It was about 4% under the measured density in 32 chalcogenide glasses and films.", "g_per_cm3": 5.51}, "thermal_conductivity": {"method": "Calculated by the harmonic theory of Allen and Feldman, in r²SCAN+rVV10 without spin, by our plane-wave PAW DFT code. That relaxed the cell's atoms again at its volume, to 0.003 eV/Å, and found its force constants by perturbation theory, at 300 eV and Γ. They were interpolated to 4×4×4 wavevectors. The long-ranged forces of the Born charges are left out in this cell, where the filled and empty levels at that k-point, which may be a defect's, lie within 0.5 eV, and the levels there are smeared by 0.05 eV. A mode's diffusivity sums its couplings to the others by the heat flux, and we gave that sum's delta function a Gaussian's standard deviation of 0.33 meV, which is four spacings of the lower half of the modes. The modes have Bose–Einstein statistics, and the structure is frozen at every temperature. Anharmonicity, the long free paths of sound waves, any electrons' heat and a film's interfaces are left out.", "known_error": "It usually reads low, and it failed its check on changes. For about 35 chalcogenide glasses and films at room temperature, it gave a median of about 0.75 of the measured value, and 0.6 to 1.15 for eight in ten. Most bulk selenides read about 0.7, as did Ge₂Sb₂Te₅, the best-measured film, while one laboratory's films and two Te-rich glasses mostly read high. It followed the changes among bulk Ge–Ga–Se glasses, but among like tellurides it did worse than assuming none. Other temperatures are unchecked, and many such glasses soften or crystallise below 600 K.", "at_300_k_w_per_m_k": 0.144, "along_x_y_and_z_at_300_k_w_per_m_k": [0.139, 0.142, 0.152], "by_temperature_w_per_m_k": {"100 K": 0.136, "150 K": 0.141, "200 K": 0.143, "250 K": 0.144, "300 K": 0.144, "400 K": 0.145, "500 K": 0.145, "600 K": 0.145}}, "run_times": ["r²SCAN+rVV10 relaxation, perturbation theory and Allen–Feldman sums in our DFT code (96 atoms): 1,020 s on 16 vCPUs (AMD EPYC)."]}